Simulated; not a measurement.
{"material": "amorphous Al₉₅Si₅ oxynitride with 10% N", "family": "amorphous high-κ oxides", "design": {"base": "Al", "second": "Si", "second_percent": 5, "third": null, "third_percent": 0, "fourth": null, "fourth_percent": 0, "nitrogen": 10}, "nominal_atomic_percent": {"Al": 38.74, "N": 5.92, "O": 53.3, "Si": 2.04}, "method": "One cell of this glass, which learned potentials quenched from the melt and DFT then relaxed. One cell's values scatter about the glass's. Springs kept the hot anions from pairing. So fast a quench leaves more disorder than a real glass has, and the composition may really crystallise or unmix. VASP then calculated the cells in r²SCAN+rVV10 at one k-point, without spin. A cell counts as relaxed if no force is over 0.15 eV/Å. A learned potential proposes how the ions follow a strain or a field, and directions in which it slides are pinned. That can leave one cell's modulus a fifth too high. The moduli are Voigt's averages, an upper bound. Neighbours are counted within 1.32 times the cation's usual distance to its three nearest anions, and their means are over the cations. The mean bond length averages each kind of bond's median. The formation energy is from the elements' crystals and molecules, whose runs had their own cutoff and k-meshes, with no correction. The electrons' responses are plain r²SCAN's. The spectrum is of independent electrons on a finer mesh, with the empty bands raised by HSE06's shift. Tauc's line is fitted where α is 30,000 to 200,000 per cm, and no gap is given where it ends well below the cells' lowest transitions. The index is at 633 nm, from ε∞ in a finite field, with that spectrum's dispersion.", "check_against_measurements": {"summary": "Against measurements on dense films and bulk glasses of oxides and oxynitrides, this method's mean error, and its root-mean-square error in a change, were: density 1% low and 5% (45 cases); Young's modulus 18% low and 21% (29 cases); index 1% high and 3% (34 cases); dielectric constant κ 3% low and 37% (76 cases); Tauc gap 13% low and 23% (31 cases, and 1 with no value). Over amorphous materials of all sorts, they were 1% high and 2% for 50 bond lengths, and 1% high and 13% for 53 coordination numbers. No formation energy or thermal conductivity was compared.", "properties": {"density": {"bar": "met", "least_change_taken_as_resolved": "12%"}, "Young's modulus": {"bar": "missed, with an error in a change of 21% (23% among films), against a bar of 11% and 64% for predicting no change", "least_change_taken_as_resolved": "26%"}, "refractive index": {"bar": "missed, with an error in a change of 4.1% among films, against a bar of 3.5% and 19% for predicting no change", "least_change_taken_as_resolved": "7%"}, "dielectric constant κ": {"bar": "missed, with an error in a change of 37% (45% among films), against a bar of 15% and 90% for predicting no change", "least_change_taken_as_resolved": "57%"}, "Tauc gap": {"bar": "missed, with an error in a change of 23%, against a bar of 9% and 39% for predicting no change", "least_change_taken_as_resolved": "26%"}, "mean bond length": {"bar": "missed, with an error in a change of 2.7% among films, against a bar of 2% and 22% for predicting no change", "least_change_taken_as_resolved": "4%"}, "mean coordination number": {"bar": "missed, with an error in a change of 13% (15% among films), against a bar of 10% and 69% for predicting no change", "least_change_taken_as_resolved": "17%"}}}, "atoms_in_the_cell": {"Al": 40, "N": 6, "O": 55, "Si": 2}, "density_g_per_cm3": 3.142, "youngs_modulus_gpa": 170.22, "mean_coordination": 4.5, "mean_bond_length_angstrom": 1.813, "formation_energy_ev_per_atom": -2.991, "bulk_modulus_gpa": 129.819, "shear_modulus_gpa": 66.416, "failures": [], "structure_from_the_learned_potential": {"cubic_cell_side_angstrom": 10.357, "positions_angstrom": {"Al": [[9.282, 1.161, 7.826], [6.184, 1.29, 8.701], [3.421, 0.181, 7.485], [8.324, 5.133, 3.818], [5.902, 6.466, 2.686], [3.788, 4.911, 0.947], [4.45, 1.049, 3.707], [4.103, 8.096, 2.368], [0.446, 10.035, 5.547], [9.824, 6.605, 6.499], [6.922, 6.839, 7.817], [5.502, 8.603, 5.346], [2.161, 2.177, 4.792], [9.544, 2.104, 3.794], [9.014, 10.332, 10.328], [5.228, 2.572, 6.397], [7.751, 5.392, 0.239], [8.067, 9.202, 7.532], [8.718, 7.104, 1.748], [2.692, 3.199, 7.861], [10.224, 7.514, 9.455], [7.1, 0.281, 4.825], [4.967, 2.547, 1.088], [9.565, 2.733, 0.705], [1.635, 3.498, 1.941], [7.816, 3.105, 5.95], [5.442, 5.464, 5.399], [4.025, 10.182, 0.101], [4.545, 8.192, 7.991], [0.301, 7.363, 4.011], [1.83, 8.106, 7.0], [0.355, 4.01, 6.986], [1.498, 1.364, 9.89], [6.329, 8.376, 0.207], [5.408, 4.35, 8.999], [1.608, 6.816, 1.659], [2.243, 6.033, 8.911], [6.67, 0.637, 1.301], [8.21, 4.053, 8.401], [1.659, 10.043, 2.24]], "N": [[8.418, 0.647, 3.588], [6.926, 5.403, 8.882], [5.357, 1.163, 10.317], [9.154, 2.811, 7.197], [4.971, 9.121, 1.21], [6.22, 8.265, 8.736]], "O": [[7.737, 0.432, 8.45], [8.348, 8.388, 2.924], [0.521, 1.37, 4.76], [4.205, 9.078, 6.467], [8.442, 7.5, 7.203], [0.032, 7.195, 2.249], [2.356, 0.31, 0.672], [8.792, 3.979, 10.108], [7.06, 9.301, 5.97], [5.626, 1.662, 2.486], [10.224, 2.913, 2.399], [8.389, 5.335, 2.092], [2.686, 0.767, 3.36], [5.551, 4.121, 0.543], [1.545, 4.443, 8.37], [10.187, 10.084, 1.551], [3.754, 5.19, 5.085], [8.66, 3.52, 4.464], [8.258, 1.509, 0.789], [4.956, 1.099, 7.423], [1.47, 7.103, 10.226], [3.416, 3.174, 1.539], [7.568, 9.551, 0.715], [5.764, 6.905, 6.374], [6.77, 1.751, 5.685], [6.551, 5.472, 3.947], [3.787, 5.312, 9.581], [4.305, 6.306, 1.929], [9.307, 6.332, 4.679], [2.394, 8.409, 2.225], [1.066, 5.257, 5.836], [1.955, 3.702, 3.81], [3.616, 9.465, 8.901], [1.018, 2.79, 0.379], [1.821, 6.418, 3.724], [4.0, 2.116, 5.076], [9.33, 5.147, 7.361], [0.653, 7.083, 7.93], [2.016, 5.143, 1.403], [1.757, 2.85, 6.412], [3.114, 7.121, 7.742], [0.326, 9.353, 3.791], [9.442, 9.033, 9.188], [9.448, 10.201, 6.662], [8.992, 6.718, 0.028], [4.341, 3.666, 7.635], [1.849, 9.919, 6.722], [5.473, 10.132, 4.268], [0.608, 7.98, 5.694], [6.316, 4.088, 6.074], [2.606, 1.569, 8.563], [10.179, 1.09, 9.373], [5.134, 7.679, 3.795], [6.66, 2.955, 8.478], [6.813, 6.906, 1.207]], "Si": [[9.253, 9.718, 2.917], [2.205, 5.145, 4.661]]}}, "structure_relaxed_by_dft": {"cubic_cell_side_angstrom": 10.353, "positions_angstrom": {"Al": [[9.286, 1.151, 7.825], [6.184, 1.293, 8.696], [3.422, 0.183, 7.476], [8.321, 5.126, 3.815], [5.899, 6.467, 2.684], [3.778, 4.906, 0.947], [4.451, 1.047, 3.703], [4.091, 8.095, 2.378], [0.446, 10.032, 5.543], [9.822, 6.599, 6.489], [6.92, 6.837, 7.813], [5.503, 8.59, 5.347], [2.164, 2.175, 4.789], [9.543, 2.105, 3.796], [9.015, 10.328, 10.325], [5.232, 2.569, 6.394], [7.751, 5.397, 0.235], [8.066, 9.195, 7.535], [8.715, 7.099, 1.749], [2.688, 3.205, 7.854], [10.224, 7.519, 9.447], [7.095, 0.278, 4.831], [4.967, 2.546, 1.092], [9.561, 2.742, 0.706], [1.63, 3.497, 1.942], [7.822, 3.102, 5.954], [5.442, 5.458, 5.392], [4.024, 10.178, 0.109], [4.54, 8.194, 7.994], [0.303, 7.361, 4.011], [1.825, 8.099, 6.997], [0.345, 4.005, 6.981], [1.5, 1.365, 9.886], [6.324, 8.371, 0.211], [5.406, 4.35, 8.994], [1.609, 6.817, 1.659], [2.228, 6.031, 8.902], [6.674, 0.639, 1.298], [8.205, 4.054, 8.394], [1.654, 10.042, 2.24]], "N": [[8.417, 0.644, 3.6], [6.923, 5.406, 8.883], [5.358, 1.161, 10.316], [9.162, 2.804, 7.195], [4.969, 9.112, 1.213], [6.222, 8.271, 8.729]], "O": [[7.736, 0.435, 8.447], [8.332, 8.38, 2.926], [0.526, 1.366, 4.75], [4.21, 9.077, 6.467], [8.444, 7.495, 7.202], [0.031, 7.193, 2.251], [2.353, 0.308, 0.67], [8.791, 3.983, 10.1], [7.058, 9.291, 5.972], [5.634, 1.664, 2.489], [10.218, 2.914, 2.4], [8.387, 5.325, 2.087], [2.683, 0.769, 3.36], [5.538, 4.12, 0.538], [1.533, 4.44, 8.366], [10.178, 10.08, 1.552], [3.756, 5.176, 5.084], [8.66, 3.52, 4.466], [8.258, 1.512, 0.783], [4.951, 1.104, 7.425], [1.468, 7.103, 10.221], [3.413, 3.173, 1.546], [7.567, 9.547, 0.708], [5.767, 6.899, 6.368], [6.775, 1.744, 5.698], [6.549, 5.468, 3.94], [3.772, 5.304, 9.575], [4.304, 6.305, 1.924], [9.299, 6.331, 4.674], [2.384, 8.409, 2.221], [1.055, 5.255, 5.833], [1.952, 3.702, 3.807], [3.615, 9.471, 8.899], [1.018, 2.788, 0.381], [1.828, 6.423, 3.724], [4.002, 2.114, 5.076], [9.31, 5.142, 7.343], [0.656, 7.063, 7.927], [2.007, 5.14, 1.404], [1.757, 2.856, 6.403], [3.113, 7.12, 7.743], [0.323, 9.342, 3.788], [9.432, 9.034, 9.169], [9.444, 10.194, 6.654], [8.993, 6.725, 0.026], [4.341, 3.664, 7.632], [1.851, 9.914, 6.711], [5.472, 10.124, 4.27], [0.602, 7.976, 5.697], [6.317, 4.085, 6.065], [2.599, 1.573, 8.551], [10.181, 1.08, 9.368], [5.127, 7.671, 3.802], [6.66, 2.956, 8.462], [6.815, 6.901, 1.204]], "Si": [[9.24, 9.71, 2.919], [2.202, 5.143, 4.659]]}}, "run_times": ["melt and quench on the learned potential PET-MAD-S 1.6 (with VASP's single points, to correct its pressure), 6 runs (98 to 103 atoms): 5,340 to 6,375 s each on 4 vCPUs (AMD EPYC).", "r²SCAN+rVV10 relaxation in VASP, 6 runs (98 to 103 atoms): 169 to 794 s each on 16 vCPUs (AMD EPYC, Intel Xeon).", "r²SCAN response to a field in VASP, 4 runs (98 to 103 atoms): 438 to 666 s each on 16 vCPUs (AMD EPYC, Intel Xeon).", "r²SCAN+rVV10 force constants in VASP, 4 runs (98 to 103 atoms): 441 to 677 s each on 16 vCPUs (AMD EPYC, Intel Xeon).", "r²SCAN+rVV10 elastic constants in VASP, 6 runs (98 to 103 atoms): 648 to 967 s each on 16 vCPUs (AMD EPYC, Intel Xeon).", "HSE06 levels in VASP, 4 runs (98 to 103 atoms): 62 to 143 s each on 16 vCPUs (Intel Xeon).", "r²SCAN optical spectrum in VASP, 4 runs (98 to 103 atoms): 359 to 631 s each on 16 vCPUs (AMD EPYC, Intel Xeon)."]}